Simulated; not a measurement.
{"formula": "Y2RuGe", "space_group": "P2_1/m", "property": "orbital make-up of the electronic states", "method": {"name": "r²SCAN, with Löwdin's projections of the states", "program": "our DFT code", "known_error": "In our tests on 61 crystals, our DFT code and VASP agreed within 0.05 eV on a centre and 1 point on a share nine times in ten, but another choice of orbitals often changes a share by 10 to 60% of itself, and typically moves a centre by 0.1 eV, or by 0.3 for an early metal's d and 0.7 for a metal's p."}, "notes": ["Our DFT code projects the states on free atoms' orbitals, made orthogonal by Löwdin's method, and our own script averages over energy, so counts and shares are approximate.", "A shell's centre is the mean energy of the middle 80% of its filled states, over all its element's atoms, and its marks are the means around their 10% and 90% points. Its count includes its share of the bonds, so a formally empty shell has one too.", "Energies are from the Fermi level, and states are counted down to −12 eV, or −17 for Y 4d, Ge 4s and Ge 4p. A shell may have gaps between its marks, so its centre is a mean and needn't be a level. Weight in a distant band can pull a mark far out, and the centre too.", "Densities of states are of both spins, and are converged to about 5%, except beside narrow peaks and in dips. Those at the Fermi level are averaged over about 0.1 eV, so beside a steep edge they take in its tail.", "The rest of the states lies in shells that aren't named, such as most elements' outer s, or in no orbital, as between the atoms. Most metals' empty p shells aren't projected on, so their neighbours' counts and shares take in part of that weight.", "The d shell of Y is wide enough to take in part of the neighbours' states, so its weight in the filled states and at the Fermi level can be too high."], "structure": {"cell": {"a": 6.019, "b": 3.68, "c": 8.454, "beta": 108.06}, "sites": [["Y", "2e", 0.2001, 0.25, 0.4175], ["Y", "2e", 0.7272, 0.25, 0.9439], ["Ru", "2e", 0.1183, 0.25, 0.7838], ["Ge", "2e", 0.6352, 0.25, 0.2838]], "relaxed_in": "r²SCAN", "starting_structure": "a calculated one from the Alexandria database"}, "values": {"filled_shells": {"Y 4d": {"electrons_per_atom": 2.0, "centre_eV": -2.02, "lower_mark_eV": -5.2, "upper_mark_eV": -0.5}, "Ru 4d": {"electrons_per_atom": 7.5, "centre_eV": -2.09, "lower_mark_eV": -3.4, "upper_mark_eV": -1.0}, "Ge 4s": {"electrons_per_atom": 1.4, "centre_eV": -8.88, "lower_mark_eV": -9.4, "upper_mark_eV": -5.9}, "Ge 4p": {"electrons_per_atom": 3.0, "centre_eV": -2.71, "lower_mark_eV": -4.1, "upper_mark_eV": -0.6}}, "states_at_the_fermi_level_per_eV_per_atom": 0.46, "mean_states_per_eV_per_atom_in_ranges_from_the_fermi_level": {"−1.5 to 0 eV": 0.7, "−0.3 to 0 eV": 0.46, "0 to 0.3 eV": 0.76, "0 to 1.5 eV": 0.75}, "shares_at_the_fermi_level_percent": {"Y 4d": 46, "Ru 4d": 23, "Ge 4p": 15, "Ge 4s": 1, "the rest": 15}, "states_at_the_fermi_level_per_eV_per_atom_of_its_element": {"Y 4d": 0.43, "Ru 4d": 0.43, "Ge 4s": 0.026, "Ge 4p": 0.27}}, "ground_state": {"method": "r²SCAN", "program": "our DFT code", "energy_above_hull_meV_per_atom": 70, "magnetic_order": "none"}, "notes_on_the_results": {"notes": ["Within 1.5 eV of the Fermi level the density of states, per eV and atom and averaged over about 0.1 eV, is highest (1.00) at −0.95 eV. Within 1.5 eV of the Fermi level it is lowest (0.40) at −0.05 eV."]}, "run_times": {"this_property": ["Our DFT code, r²SCAN single point with density of states (8 atoms, 300 k-points, 1,728-point k-mesh for the density of states): 19 s on 16 vCPUs (AMD EPYC)."]}}